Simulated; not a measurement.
{"material": "amorphous HfAl₂O₅", "defect": "Cl in place of O", "method": "These results are calculated by density functional theory, in the hybrid HSE06 unless a key names another functional. The film is modelled by 6 periodic cells, with no surface, which were chosen from 8 for a low energy and a wide gap. First the learned potential PET-MAD-S 1.6 quenched them from the melt at about 70 K/ps, with springs to keep hot anions from pairing. r²SCAN then aged each by keeping whichever of over 100 local disturbances lowered it, and r²SCAN+rVV10 relaxed it to zero stress. Plain r²SCAN then relaxed its atoms once more. Each site is a random O atom of a cell. The film only relaxes about the defect, and isn't melted or annealed with it, so an impurity that was there during growth may be bonded otherwise. Our plane-wave PAW DFT code relaxed each charge at fixed volume and spin, first in r²SCAN (500 eV) from distorted starts and from the neighbouring charges' structures, and then in HSE06 (450 eV) from the best of those, at the k-point (¼, ¼, ¼), with Γ too for the band edges. Spin–orbit coupling and zero-point motion are left out. Charged cells have Kumagai and Oba's correction, and vertical levels that of Gake et al., both in our own code, with the film's dielectric constants from perturbation theory in r²SCAN, at Γ in one to three of its cells.", "known_error": "In our tests, mostly on vacancies, H and main-group guests in oxides and nitrides, a site's thermodynamic level in HSE06 moved by 0.05 eV in VASP at the same structures (root mean square), by 0.2 in a cell four times as large, and by 0.2 with 60% more starts, which moved a mean of six sites by 0.1. Most hardly moved, and a few by 1 eV or more. Those starts moved HSE06's vertical levels by 0.4 eV, and formation energies in both HSE06 and r²SCAN by 0.2, apart from two sites in Si₃N₄. Where we compared them, HSE06's gaps of such cells lay from about 1.5 eV under measured ones (SiO₂ and AlN) to about 1 over (Nb₂O₅), so whether a level near an edge is in a real film's gap isn't settled.", "check_against_measurements": "In HSE06, eleven vertical levels in amorphous oxides were 0.9 eV from measured absorption, photoemission and detrapping energies (root mean square), which misses our bar of 0.6, though an absorption also has the attraction that these leave out. The error in a change was 1.2 eV, against 2.1 for predicting none. HSE06's thermodynamic levels in two silicate glasses failed against redox potentials in melts: under 80% of pairs were in order, and changes were worse than predicting none. A melt compensates each charge and these cells don't, and the errors follow the defect's charge, by about 1 eV for each unit.", "definitions": "A level is the Fermi level at which two relaxed charges are equal in energy, whatever barrier lies between them. A vertical level keeps the atoms of its first charge, and has no attraction between electron and hole. Each method's edges are its own highest filled and lowest empty levels of the same cell with nothing added. They can be tail states, and they and the film's own traps can lie on the miscoordinated atoms that a fast quench leaves. U is the level at which a charge gains an electron less that at which it loses one. It is given only at sites where every carrier is on or beside the defect, so its mean needn't be the difference of the mean levels. A carrier counts as spread if under about half of it lies in a sphere of 15 atoms' volume. So small a cell can't hold a shallow, hydrogen-like state. A state with no unpaired electron is spin-restricted. Each method has its own state of each charge, which is the lowest that it found, except that one with a spread carrier has to be 0.7 eV lower to count, and one with a carrier trapped elsewhere 0.5 eV. Charges that weren't tried can be lower, as the film itself can trap further carriers. A bond is any contact within 0.45 Å of the covalent radii's sum that no third atom bridges at over 80°. Formation energies have the Fermi level at the method's own valence edge, and exchange atoms with Cl₂ molecules and O₂ molecules. They leave out what the glass itself gained, where undoing the defect shows a gain. An atom's spin or share is that in its Voronoi cell.", "charges_tried": ["+1", "0", "−1"], "site": "2 of 6", "place_angstrom": [8.95, 3.92, 7.9], "bonds_of_the_O_that_was_there_in_r2scan": "Al at 1.73, Al at 1.83, Hf at 2.21 Å", "the_host_cells_atoms_by_number_of_bonds_in_r2scan": {"Al": {"4": 13, "5": 8, "6": 7}, "Hf": {"6": 6, "7": 7, "8": 1}, "O": {"2": 2, "3": 49, "4": 19}}, "structure_before_relaxing_made_from_the_r2scan_host": {"lattice_angstrom": [[10.732, -0.236, -0.228], [-0.23, 10.615, 0.02], [-0.227, 0.023, 10.949]], "positions_angstrom": {"Al1": [4.7, 9.43, 9.65], "Al2": [2.92, 1.14, 8.83], "Al3": [5.49, 3.4, 0.52], "Al4": [5.31, 6.59, 3.25], "Al5": [2.24, 4.52, 8.93], "Al6": [5.73, 9.26, 7.14], "Al7": [6.22, 8.2, 0.74], "Al8": [2.58, 7.55, 4.81], "Al9": [5.25, 9.54, 4.17], "Al10": [9.05, 7.23, 0.06], "Al11": [7.95, 2.32, 3.15], "Al12": [4.5, 2.11, 3.25], "Al13": [7.86, 7.38, 3.32], "Al14": [5.04, 6.18, 6.59], "Al15": [5.91, 1.43, 9.15], "Al16": [9.43, 2.27, 7.7], "Al17": [-0.6, 1.37, 5.15], "Al18": [4.65, 0.27, 1.13], "Al19": [2.67, 4.89, 3.55], "Al20": [5.08, 3.78, 8.22], "Al21": [10.55, 3.86, 3.59], "Al22": [0.62, 2.43, 10.45], "Al23": [8.09, 4.91, 1.52], "Al24": [1.06, 1.83, 2.57], "Al25": [8.66, 4.99, 9.36], "Al26": [5.43, 4.01, 4.84], "Al27": [6.66, 6.83, 8.88], "Al28": [0.74, 5.28, 6.14], "Hf29": [8.53, -0.19, 9.1], "Hf30": [0.55, 10.45, 7.16], "Hf31": [2.9, 3.01, 6.3], "Hf32": [6.69, 1.67, 5.87], "Hf33": [3.79, 6.57, 0.07], "Hf34": [2.6, 7.97, 8.03], "Hf35": [10.46, 7.96, 4.89], "Hf36": [9.47, 9.7, 1.72], "Hf37": [1.23, 9.52, 10.48], "Hf38": [2.37, 10.08, 3.18], "Hf39": [0.43, 5.35, 0.76], "Hf40": [8.85, 2.06, 0.38], "Hf41": [9.8, 7.6, 8.19], "Hf42": [8.47, 5.2, 6.17], "O43": [7.37, 1.32, 10.04], "O44": [5.61, 3.12, 9.79], "O45": [8.56, 1.0, 2.12], "O46": [9.34, 3.96, -0.15], "O47": [6.26, 10.12, 8.63], "O48": [1.96, 6.53, 0.77], "O49": [9.52, 6.05, 1.44], "O50": [4.96, 7.33, 1.59], "O51": [9.13, 8.64, 3.42], "O52": [10.24, 9.81, 8.72], "O53": [1.07, 6.51, 4.94], "O54": [5.51, 7.72, 10.0], "O55": [2.69, 1.59, 3.19], "O56": [4.2, 3.96, 3.42], "O57": [10.38, 6.22, 6.79], "O58": [1.9, 4.11, 4.96], "O59": [4.45, 4.78, 0.48], "O60": [4.18, 9.16, 7.9], "O61": [0.35, -0.11, 5.1], "O62": [10.02, 4.21, 5.24], "O63": [4.89, 0.15, 2.99], "O64": [1.16, 4.1, 10.24], "O65": [5.64, 5.45, 8.22], "O66": [8.44, 1.53, 4.71], "O67": [5.61, 9.82, 0.44], "O68": [3.46, 6.46, 3.61], "O69": [-0.24, 8.7, 0.62], "O70": [7.01, 5.95, 2.56], "O71": [1.09, 4.65, 2.64], "O72": [3.33, 3.12, 8.55], "O73": [2.4, 1.25, 7.08], "O74": [1.44, 8.68, 6.45], "O75": [8.18, 8.29, 9.41], "O76": [8.15, 6.2, 7.97], "O77": [7.16, 3.35, 1.19], "O78": [6.3, 2.51, 3.73], "O79": [7.91, 8.2, 1.21], "O80": [7.03, 3.76, 5.82], "O81": [9.57, 8.8, 6.56], "O82": [0.73, 0.12, 2.37], "O83": [0.29, 2.5, 1.15], "O84": [4.73, 2.02, 1.36], "O85": [9.45, 0.06, -0.01], "O86": [5.92, 10.25, 5.67], "O87": [3.42, 6.95, 6.39], "O88": [2.99, 6.09, 9.05], "O89": [5.65, 2.14, 7.56], "O90": [9.93, 6.18, 9.88], "O91": [-0.16, 1.77, 6.82], "O92": [1.49, 4.33, 7.38], "O93": [4.53, 2.18, 5.2], "O94": [6.24, 8.18, 3.67], "O95": [9.89, 1.83, 9.33], "O96": [4.4, 0.63, 9.7], "O97": [8.98, 3.76, 2.75], "O98": [2.82, 10.04, 1.22], "O99": [1.99, 10.06, 8.61], "O100": [8.11, 1.12, 7.39], "O101": [6.15, 7.59, 7.14], "O102": [7.46, 5.95, 10.43], "O103": [1.76, 1.18, 10.21], "O104": [3.13, 8.56, 10.18], "O105": [1.31, 8.53, 3.74], "O106": [0.9, 7.92, 9.18], "O107": [0.13, 2.37, 3.92], "O108": [3.63, 9.02, 4.52], "O109": [5.69, 5.81, 4.9], "O110": [8.69, 6.62, 4.74], "O111": [4.43, 4.34, 6.48], "Cl112": [8.95, 3.92, 7.9]}}, "gap_in_hse06_ev": 5.89, "gap_in_r2scan_ev": 4.81, "levels": [{"charges": "+1/0", "above_valence_edge_in_hse06_ev": 4.99, "below_conduction_edge_in_hse06_ev": 0.89, "above_valence_edge_in_r2scan_ev": 4.15, "notes_on_hse06": ["Here the spin changes on the atoms beside the Cl, and hardly on the Cl itself."]}, {"charges": "0/−1", "above_valence_edge_in_hse06_ev": 4.54, "below_conduction_edge_in_hse06_ev": 1.34, "above_valence_edge_in_r2scan_ev": 3.81, "notes_on_hse06": ["Here the spin changes on the atoms beside the Cl, and hardly on the Cl itself."]}, {"charges": "+1/−1", "above_valence_edge_in_hse06_ev": 4.77, "below_conduction_edge_in_hse06_ev": 1.12, "above_valence_edge_in_r2scan_ev": 3.98}], "vertical_levels": [{"from_charge": "0", "to_charge": "+1", "above_valence_edge_in_hse06_ev": 2.64, "below_conduction_edge_in_hse06_ev": 3.24}, {"from_charge": "0", "to_charge": "−1", "above_valence_edge_in_hse06_ev": 5.85, "below_conduction_edge_in_hse06_ev": 0.04}, {"from_charge": "−1", "to_charge": "0", "above_valence_edge_in_hse06_ev": 3.12, "below_conduction_edge_in_hse06_ev": 2.77}], "u_by_charge_in_hse06_ev": {"0": -0.45}, "states_in_hse06": [{"charge": "+1", "unpaired_electrons": 0, "lowest_of_the_charges_tried_at_fermi_levels": "below 4.77 eV", "formation_energy_in_hse06_ev": 1.03, "formation_energy_in_r2scan_ev": 1.87, "correction_included_in_hse06_ev": 0.21, "bonds_of_the_added_Cl": "Al at 2.24, Al at 2.25, Hf at 2.55 Å", "unpaired_electrons_tried_in_either_method": [0], "starts": {"HSE06": 1, "r²SCAN": 8}, "largest_force_ev_per_angstrom": 0.03, "relaxed_positions_of_atoms_that_moved_over_0.15_angstrom": {"Al13": [7.9, 7.44, 3.15], "Al16": [9.7, 1.58, 7.82], "Al25": [8.55, 5.09, 9.53], "Hf29": [8.35, -0.31, 9.15], "Hf41": [9.73, 7.44, 8.08], "Hf42": [8.36, 5.28, 5.91], "O46": [9.24, 4.06, -0.02], "O52": [10.0, 10.45, 8.37], "O57": [10.27, 6.1, 6.73], "O62": [9.96, 4.26, 5.11], "O76": [8.06, 6.07, 7.96], "O91": [-0.01, 1.77, 6.67], "O95": [9.91, 2.04, 9.5], "O106": [0.73, 8.11, 9.09], "O110": [8.71, 6.7, 4.6], "Cl112": [9.04, 3.72, 7.81]}}, {"charge": "0", "unpaired_electrons": 1, "carriers": "on or beside the defect", "formation_energy_in_hse06_ev": 6.02, "formation_energy_in_r2scan_ev": 6.02, "bonds_of_the_added_Cl": "Al at 2.15, Al at 2.38, Al at 2.65, Hf at 2.87 Å", "shortest_new_or_shortened_unbridged_contacts_between_the_films_cations": ["Al16–Hf42 at 3.30 Å"], "atoms_with_most_spin": [{"atom": "Al16", "spin": 0.41, "from_the_added_atom_angstrom": 2.4, "bonds": "O at 1.75, O at 1.77, O at 1.80, Cl at 2.38, Hf at 3.30 Å"}, {"atom": "Hf42", "spin": 0.19, "from_the_added_atom_angstrom": 2.9, "bonds": "O at 2.02, O at 2.05, O at 2.09, O at 2.15, O at 2.16, Cl at 2.87, Al at 3.30 Å"}, {"atom": "Cl112", "spin": 0.1}], "unpaired_electrons_tried_in_either_method": [1], "starts": {"HSE06": 1, "r²SCAN": 11}, "largest_force_ev_per_angstrom": 0.019, "relaxed_positions_of_atoms_that_moved_over_0.15_angstrom": {"Al13": [7.84, 7.37, 3.5], "Al16": [9.47, 2.26, 7.54], "Al25": [8.57, 5.16, 9.65], "O44": [5.45, 3.03, 9.83], "O46": [9.39, 4.06, -0.01], "O57": [10.36, 6.0, 6.95], "O79": [7.91, 8.36, 1.12], "O85": [9.56, 0.17, -0.05], "O95": [9.89, 2.0, 9.24], "O102": [7.42, 6.09, 10.61], "Cl112": [7.72, 3.58, 8.47]}}, {"charge": "−1", "unpaired_electrons": 0, "carriers": "on or beside the defect", "lowest_of_the_charges_tried_at_fermi_levels": "above 4.77 eV", "formation_energy_in_hse06_ev": 10.57, "formation_energy_in_r2scan_ev": 9.82, "correction_included_in_hse06_ev": -0.01, "bonds_of_the_added_Cl": "Al at 2.14, Al at 2.47, Al at 2.54, Hf at 2.90 Å", "shortest_new_or_shortened_unbridged_contacts_between_the_films_cations": ["Al16–Hf42 at 2.95 Å"], "other_minima": [{"uncorrected_energy_over_this_in_hse06_ev": 0.9, "unpaired_electrons": 2, "carriers": "some trapped elsewhere in the film"}], "unpaired_electrons_tried_in_either_method": [0, 2], "starts": {"HSE06": 2, "r²SCAN": 19}, "largest_force_ev_per_angstrom": 0.042, "relaxed_positions_of_atoms_that_moved_over_0.15_angstrom": {"Al13": [7.84, 7.34, 3.59], "Al16": [9.5, 2.44, 7.5], "Al25": [8.59, 5.15, 9.64], "Hf42": [8.59, 4.99, 6.3], "O43": [7.29, 1.23, 10.14], "O44": [5.33, 2.98, 9.86], "O46": [9.42, 4.06, -0.02], "O57": [10.42, 6.09, 6.9], "O62": [10.08, 4.31, 5.05], "O65": [5.54, 5.54, 8.3], "O77": [7.13, 3.48, 1.07], "O79": [7.92, 8.39, 1.08], "O85": [9.55, 0.18, -0.05], "O95": [9.83, 1.99, 9.24], "O102": [7.45, 6.1, 10.62], "O110": [8.76, 6.61, 4.89], "Cl112": [7.53, 3.59, 8.62]}}]}